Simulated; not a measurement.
{"formula": "LiRh(CO3)2", "space_group": "R-3", "property": "effective masses", "method": {"name": "r²SCAN without spin–orbit coupling or phonons, as the bare bands' conductivity masses, averaged over each edge's carriers at 300 K", "program": "The DFT code and BoltzTraP2 26.3.1"}, "notes": ["A carrier's mass is the harmonic mean over directions.", "The distance to the next band is the least at one k-point, among the states within 0.1 eV of the edge.", "Coordinates of k are in the reciprocal axes of the conventional cell.", "The remaining notes are on the crystal's structure and ground state.", "In our tests on compounds of Rh, Ir, Pd, Pt or Au with oxygen or a halogen, the gap in r²SCAN was typically 30 to 50% narrower than HSE06's, which may itself be too wide."], "caution": "Some of these results are doubtful; see the notes after them.", "values": {"electron_mass_mₑ": 4.1, "electron_masses_by_direction_mₑ": {"in the ab plane": 3.4, "along c": 6.8}, "electron_density_of_states_mass_mₑ": 12, "effective_density_of_conduction_states_at_300_K_per_cm3": 1e+21, "conduction_bottom_at": "near k = (0.09, 0.31, 0.44)", "distance_to_the_next_conduction_band_eV": 0.2, "hole_mass_mₑ": 6.9, "hole_masses_by_direction_mₑ": {"in the ab plane": 5.9, "along c": 10}, "hole_density_of_states_mass_mₑ": 16, "effective_density_of_valence_states_at_300_K_per_cm3": 1.6e+21, "valence_top_at": "near k = (0.47, −0.08, 0.55)", "distance_to_the_next_valence_band_eV": 0.25}, "structure": {"cell": {"a": 4.615, "c": 14.831}, "sites": [["Li", "3a", 0, 0, 0], ["Rh", "3b", 0, 0, 0.5], ["C", "6c", 0, 0, 0.2447], ["O", "18f", 0.0023, 0.2794, 0.2459]], "relaxed_in": "r²SCAN", "starting_structure": "a calculated one, made by putting other elements into a structure from the Materials Project or the Crystallography Open Database and relaxing it with the learned potential PET-OMat"}, "ground_state": {"method": "r²SCAN", "program": "dft", "energy_above_hull_meV_per_atom": 0, "magnetic_order": "none"}, "notes_on_the_results": {"on_the_method": {"known_error": "We have no test on bands as narrow as its electrons' and holes', whose masses depend strongly on the functional, and whose real carriers often hop as small polarons."}}, "run_times": {"this_property": ["r²SCAN single point with band energies, 2 runs (10 atoms, 100 k-points): 5 s (bands at 2 k-points) and 10 s (bands at 114 k-points) on 4 vCPUs (Intel Xeon).", "r²SCAN single point with band energies, 4 runs (10 atoms, 100 k-points): from 6 s (bands at 295 k-points) to 14 s (bands at 320 k-points) on 16 vCPUs (Intel Xeon), summing to 44 s.", "BoltzTraP2, band interpolation and Boltzmann transport (10 atoms, 5 bands, 637 irreducible k-points): 12 s on 4 vCPUs (Intel Xeon).", "Together these used 14 vCPU-minutes."]}}